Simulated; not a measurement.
{"formula": "La2MgTiO6", "space_group": "C2/m", "property": "Bader charges", "method": {"name": "r²SCAN, with Bader's analysis of the density", "program": "our DFT code", "known_error": "In our tests on over 100 crystals, our DFT code's and VASP's mean charges of an element differed by 0.01 e in the median, and by about 0.3 e at most, in perchlorates, where our DFT code's match a calculation with all the electrons."}, "notes": ["A Bader charge is not an oxidation state: in a salt it's usually smaller, and in an alloy it also counts how the atoms share the space.", "Our own script averages the atoms' charges, and gives any maximum of the density on a bond between two like atoms of a non-metal or metalloid to those atoms.", "The remaining notes are on the crystal's structure and ground state.", "In a wide-gap oxide of Ti, V, Nb, Ta, Mo or W, the gap in r²SCAN is typically 0 to 15% below the measured edge of absorption, by our tests."], "structure": {"cell": {"a": 9.626, "b": 5.537, "c": 5.593, "beta": 125.38}, "sites": [["La", "4i", 0.2505, 0, 0.7419], ["Mg", "2a", 0, 0, 0], ["Ti", "2d", 0, 0.5, 0.5], ["O", "4i", 0.2575, 0, 0.1733], ["O", "8j", 0.0459, 0.2548, 0.303]], "relaxed_in": "r²SCAN", "starting_structure": "a calculated one from the Alexandria database"}, "values": {"mean_charges_e": {"La": 2.14, "Mg": 1.75, "Ti": 2.32, "O": -1.39}, "mean_basin_volumes_Å3": {"La": 17.6, "Mg": 4.4, "Ti": 6.6, "O": 12.6}}, "ground_state": {"method": "r²SCAN", "program": "our DFT code", "energy_above_hull_meV_per_atom": 5, "magnetic_order": "none"}, "notes_on_the_results": {"notes": ["The remaining notes are on the crystal's structure and ground state.", "The crystal lies 5 meV per atom above another structure of this formula, a measured one (COD 1521493) in space group P2_1/c."]}, "run_times": {"this_property": ["Our DFT code, r²SCAN single point with Bader charges (10 atoms, 300 k-points): 14 s on 4 vCPUs (AMD EPYC)."]}}